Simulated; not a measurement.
{"formula": "Gd8Rh5C12", "space_group": "C2/m", "property": "Mössbauer parameters", "of": {"nucleus": "155Gd"}, "method": {"name": "r²SCAN", "program": "dft", "known_error": "In our tests its isomer shifts missed 17 measured ones by 0.02 mm/s on average, of a range of 0.7."}, "notes": ["The parameters are for atoms at rest. Velocities are for the γ ray of 86.5 keV. The coupling is eQVzz, for the ground level's tabulated quadrupole moment Q of +1270 mb (Stone, IAEA, INDC(NDS)-0833, 2021). A site's number counts its element's sites in the structure's order.", "The isomer shift is against a source in SmPd₃, from the density at the nucleus by a straight line that is fitted to the measured shifts of 17 sites. Thirteen of those sites are in closely related silicides, and none is in an oxide. In our tests on three metals, Vzz was 0.4 to 1.6 times the measured one.", "Spin–orbit coupling is left out, which can move the gradients at and beside Gd. In our tests it moved some heavy elements' by next to nothing, and Bi's in Bi₂Se₃ by over half.", "The gradients are those of the magnetic state, whose order, uneven filling of the orbitals or slight distortion can give a site a gradient or an asymmetry that the structure's symmetry forbids.", "The remaining notes are on the crystal's structure and ground state.", "r²SCAN can choose the wrong magnetic order in a metal."], "caution": "The crystal's structure or ground state is in some doubt; see the notes after the results.", "structure": {"cell": {"a": 27.928, "b": 3.622, "c": 7.463, "beta": 93.11}, "sites": [["Gd", "4i", 0.2944, 0, 0.8792], ["Gd", "4i", 0.3012, 0, 0.3893], ["Gd", "4i", 0.4121, 0, 0.1702], ["Gd", "4i", 0.4532, 0, 0.7062], ["Rh", "2a", 0, 0, 0], ["Rh", "4i", 0.1084, 0, 0.4856], ["Rh", "4i", 0.1174, 0, 0.1275], ["C", "4i", 0.023, 0, 0.7568], ["C", "4i", 0.0483, 0, 0.6165], ["C", "4i", 0.1594, 0, 0.8861], ["C", "4i", 0.168, 0, 0.3498], ["C", "4i", 0.207, 0, 0.8716], ["C", "4i", 0.2158, 0, 0.3679]], "relaxed_in": "r²SCAN", "starting_structure": "a calculated one from the Materials Project"}, "values": {"sites": {"Gd1": {"isomer_shift_mm_per_s": 0.55, "quadrupole_coupling_mm_per_s": -2.65, "Vzz_1e21_V_per_m2": -6.03, "asymmetry": 0.71, "Vzz_axis": "along a (towards a neighbouring C)"}, "Gd2": {"isomer_shift_mm_per_s": 0.57, "quadrupole_coupling_mm_per_s": -4.83, "Vzz_1e21_V_per_m2": -11.0, "asymmetry": 0.14, "Vzz_axis": "at 19° to its shortest bond (to C)"}, "Gd3": {"isomer_shift_mm_per_s": 0.47, "quadrupole_coupling_mm_per_s": 4.57, "Vzz_1e21_V_per_m2": 10.4, "asymmetry": 0.01, "Vzz_axis": "at 65° to its shortest bond (to C)"}, "Gd4": {"isomer_shift_mm_per_s": 0.31, "quadrupole_coupling_mm_per_s": 7.94, "Vzz_1e21_V_per_m2": 18.0, "asymmetry": 0.1, "Vzz_axis": "at 69° to its shortest bond (to C)"}}, "mean_isomer_shift_mm_per_s": 0.47}, "ground_state": {"method": "r²SCAN", "program": "dft", "energy_above_hull_meV_per_atom": 0, "magnetic_order": "antiferromagnetic", "kind_of_order_is_decided_in_this_method": false}, "notes_on_the_results": {"notes": ["No hyperfine field is given, since in our tests at Eu and Gd its contact part was 3 to 8 times the whole measured field.", "The remaining notes are on the crystal's structure and ground state.", "The magnetic order is undecided, since the lowest states are too close to rank with confidence."]}, "run_times": {"this_property": ["r²SCAN single point with electric field gradients, 2 runs (50 atoms, spin-polarised): 3.0 min (90 k-points) and 9.1 min (150 k-points) on 16 vCPUs (AMD EPYC)."]}}